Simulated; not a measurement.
{"what": "The passage of one Se atom through monolayer 1H-MoS₂ with two S vacancies, one in each face and as close as they can be.", "series": ["Non-metal atoms through monolayer 1H-MoS₂ with two S vacancies, one in each face and as close as they can be (the atom changes)", "Se atoms through openings in monolayer 1H-MoS₂ (the opening changes)", "Se atoms through sheets with two chalcogen vacancies, one in each face and as close as they can be (the sheet changes)"], "method": "Plane-wave PAW DFT in VASP 6.6.1, with Gaussian smearing of 0.01 eV, and a correction of the energy for the cell's dipole. Structures, and every value that names no other method, are from r²SCAN+rVV10 on Γ alone, at its own lattice constant. Structures, paths and vibrations are on quicker settings (450 eV, coarser grids and softer datasets), and the values under energies are single points at 500 eV. At each minimum and top the next lower total moment was tried too. So was the next higher, if the free guest and the empty sheet have that much, if moments were opposed, or if the gap for turning a spin was under 1.2 eV. Where a low-lying state had two or more unpaired electrons on separate atoms, one start with those opposed was tried as well. The values of HSE06+D3(BJ), rev-vdW-DF2, RPBE+D3(0) are single points at those structures, from r²SCAN+rVV10's lowest spin state and any of another total within 0.4 eV, and not their own minima or saddles. D3 is added by the library dftd3, with no three-body term. Each value under energies includes the change that r²SCAN+rVV10 gave on a shifted 2×2 k-mesh. The periodic cell is neutral, with one guest, and the sheet free-standing, with no substrate or field. Spin is collinear, with no spin–orbit coupling. Energies are static, with no zero-point or thermal terms, except where they say so.", "search": "The learned potential PET-MAD-S 1.6 proposed the structures: it dropped the atom on up to ten spots of each face (or of one, where they're alike) and put it at 16 random places in the sheet, all within 2.4 Å of the defect's middle, and relaxed 8 ways through, of which 1 had its minima relaxed in DFT. The minima and tops given here were then relaxed in r²SCAN+rVV10, with every atom free and the cell fixed, by our own optimiser. A hop's images were roughly relaxed across it, each with a spring to its proposed place, and its saddle was then converged with no spring. A saddle's order was tested only in the guest's own vibrations. The atom was also dropped into the widest channel in r²SCAN+rVV10 itself, and straight over the potential's best landing if that lay within the sheet and no other drop had reached it. The path is the lowest over all those hops, which may be joined through copies by symmetry. Hops that looked far lower than the highest weren't climbed. No path was tried on which the atom stays behind in place of one of the sheet's, or carries one away, so a lower route may exist.", "lab_check": "This kind missed its only measured barrier: r²SCAN+rVV10 gives 4.2 eV for H through flat graphene, four times the 1.0 eV that one lab infers for it (Sun et al., arXiv:1912.09220), perhaps of another process. H's binding to graphene is within 3% of a value inferred from its lifetime on graphite, and Si's bond in graphene's vacancy within 4% of its imaged length. Six of seven observed sites or moments are right. The exception is H on h-BN, which is seen on B in a thin film, and here rests unbonded. Nothing is checked for the chalcogenides, or for a barrier at a defect.", "known_errors": "The search can miss a lower path or minimum. Two random cases that were searched again, harder and from another seed, gave the same within 1 meV, which is too few to say how often. The cell's size is still untested for atoms. The other functionals are at the main one's lattice constant, so part of their spread is strain. In graphene and h-BN, RPBE gains about 0.8 eV for each Å by which the sheet's bonds lengthen in all, which can be most of a low barrier, and rev-vdW-DF2 a third of that. ", "definitions": "A minimum counts if the guest has pulled none of the sheet's atoms from its place and lies within 3.2 Å of the defect's axis, or else only where no other was found. A landing is the lowest such one that an atom dropped from that side relaxed into, which can lie within the sheet, or any lower one on the paths at over 2.1 Å from the middle on that side, if the way from there has the same top. A barrier is the path's top over that landing, so it leaves out the energy to get away again afterwards. The binding energy is the free atom's and the empty sheet's, less that of the deepest minimum that counts, which needn't lie on the path. A height is over the sheet's middle plane, as that lies about the atom.", "empty_sheet": {"cell": "Mo27S52", "lattice_constant_A": 3.176, "faces_are_alike": true, "widest_straight_channel_radius_to_the_nuclei_A": 1.73, "cell_moment_muB": 0, "gap_between_the_cells_levels_at_Γ_eV": {"r²SCAN+rVV10": 1.19, "HSE06+D3(BJ)": 1.69}, "about": "It was relaxed from the lowest form that an earlier search, in our DFT code, had found from starts near the plain cut. One whose atoms have hopped to other sites could be lower.", "largest_move_as_the_opening_relaxed_A": 0.19}, "free_atom_moment_muB": {"r²SCAN+rVV10": 2.0, "HSE06+D3(BJ)": 2.0, "rev-vdW-DF2": 2.0, "RPBE+D3(0)": 2.0}, "outcome": "In r²SCAN+rVV10 the top lies 1.5 eV under the free atom, so the barrier and any rate are only those of moving between two bound sites, and not of getting free. In r²SCAN+rVV10 the cell's moment is 0 μB at the upper landing and 2 at the top, so the barrier assumes that the spin changes freely on the way.", "energies": {"barrier_from_above_eV": {"r²SCAN+rVV10": 3.6, "HSE06+D3(BJ)": 3.27, "rev-vdW-DF2": 3.76, "RPBE+D3(0)": 3.71}, "binding_energy_eV": {"r²SCAN+rVV10": 5.13, "HSE06+D3(BJ)": 5.7, "rev-vdW-DF2": 5.19, "RPBE+D3(0)": 4.76}, "top_over_the_free_atom_eV": {"r²SCAN+rVV10": -1.53, "HSE06+D3(BJ)": -2.43, "rev-vdW-DF2": -1.43, "RPBE+D3(0)": -1.05}, "deepest_minimum_over_an_adatom_on_the_perfect_sheet_eV": {"r²SCAN+rVV10": -3.62, "HSE06+D3(BJ)": -4.09, "rev-vdW-DF2": -3.55, "RPBE+D3(0)": -3.24}, "top_over_an_adatom_on_the_perfect_sheet_eV": {"r²SCAN+rVV10": -0.02, "HSE06+D3(BJ)": -0.83, "rev-vdW-DF2": 0.21, "RPBE+D3(0)": 0.47}}, "agreement": {"barrier_from_above": "The 4 functionals span 0.49 eV (14% of r²SCAN+rVV10's value), and agree on the sign.", "binding_energy": "The 4 functionals span 0.94 eV (18% of r²SCAN+rVV10's value), and agree on the sign.", "top_over_the_free_atom": "The 4 functionals span 1.38 eV (90% of r²SCAN+rVV10's value), and agree on the sign."}, "the_guest's_vibrations_per_cm": {"about": "Harmonic, and negative where imaginary. The sheet is held still, so the top's lowest, which is taken as the one along the path, can be real. Those under about 100, or 200 for H, are within the noise.", "at_the_landing_from_above": [199, 200, 229], "at_the_top": [-128, 313, 314]}, "what_zero_point_energy_would_add_to_the_barrier_eV": 0.0, "rates": {"about": "Passages a second of an atom at the upper landing, by harmonic transition-state theory with no tunnelling: the prefactor times exp(−barrier/kT). The prefactor has only the guest's own vibrations and zero-point energy, with the sheet held still and soft or imaginary modes taken as at least 50 cm⁻¹, so it's rough, by a factor of ten or more. It leaves out getting away on the far side, and the atom's leaving, pairing or etching the sheet by easier ways.", "at_25_C": {"log10_of_the_prefactor_per_s": 12.4, "log10_of_the_rate_per_s": {"r²SCAN+rVV10": -48.4, "HSE06+D3(BJ)": -42.9, "rev-vdW-DF2": -51.1, "RPBE+D3(0)": -50.3}, "spread_in_decades": 8.3}, "at_400_C": {"log10_of_the_prefactor_per_s": 12.4, "log10_of_the_rate_per_s": {"r²SCAN+rVV10": -14.5, "HSE06+D3(BJ)": -12.0, "rev-vdW-DF2": -15.7, "RPBE+D3(0)": -15.3}, "spread_in_decades": 3.7}}, "landing_from_above": {"height_A": 1.8, "nearest_neighbours_A": {"Mo": [2.5, 2.5, 2.5]}, "moment_in_the_guest's_paw_sphere_muB": 0.0, "guest_bader_charge_e": -0.46, "largest_move_of_a_sheet_atom_A": 0.18, "cell_moment_muB": 0, "gap_between_the_cells_levels_at_Γ_eV": {"r²SCAN+rVV10": 1.24, "HSE06+D3(BJ)": 1.7}}, "top_of_the_path": {"height_A": 0.0, "nearest_neighbours_A": {"Mo": [2.29, 2.3, 2.3]}, "moment_in_the_guest's_paw_sphere_muB": 0.07, "guest_bader_charge_e": -0.58, "largest_move_of_a_sheet_atom_A": 0.66, "sheet_bonds_opened": ["Mo–Mo from 2.84 to 3.98 Å", "Mo–Mo from 2.84 to 3.98 Å", "Mo–Mo from 2.84 to 3.98 Å"], "cell_moment_muB": {"r²SCAN+rVV10": 2.0, "HSE06+D3(BJ)": 2.0, "rev-vdW-DF2": 2.0, "RPBE+D3(0)": 2.0}, "largest_opposed_moments_in_the_atoms'_spheres_muB": {"HSE06+D3(BJ)": [0.67, -0.11]}, "gap_between_the_cells_levels_at_Γ_eV": {"r²SCAN+rVV10": 0.94, "HSE06+D3(BJ)": 1.32}, "energy_of_deforming_the_sheet_alone_eV": 4.26}, "path": {"about": "From above to below, in r²SCAN+rVV10 on the quicker settings and the coarser mesh. Energies count from the landing from above, and the images' include the smearing's entropy. Images are only roughly relaxed, on springs, and can lie a few per cent over a saddle. Of two humps in a hop that mirror each other only one was climbed.", "steps": [{"minimum_eV": 0.0, "height_A": 1.8, "nearest_neighbours_A": {"Mo": [2.5, 2.5, 2.5]}}, {"hop": "climbed", "top_eV": 3.54, "images_height_A": [1.8, 1.42, 1.01, 0.52, -0.0, -0.54, -1.02, -1.42, -1.8], "images_eV": [0.0, 0.63, 2.25, 3.08, 3.54, 3.06, 2.21, 0.59, 0.0], "images_cell_moment_muB": [0.0, 0.0, 2.0, 2.0, 2.0, 2.0, 2.0, 0.0, 0.0]}, {"minimum_eV": 0.0, "height_A": -1.8, "nearest_neighbours_A": {"Mo": [2.5, 2.5, 2.5]}}], "crosses_this_far_from_the_axis_A": 0.0}, "structures": {"about": "Cartesian positions in Å, from r²SCAN+rVV10, of the guest and then of 24 of the sheet's atoms about its way.", "cell": [[14.29, 8.25, 0.0], [-14.29, 8.25, 0.0], [0.0, 0.0, 17.0]], "empty": ["Mo 3.12 -1.80 0.00", "Mo 1.42 0.82 0.00", "S 3.05 0.02 1.56", "S 3.05 0.02 -1.56", "Mo 4.72 0.92 0.00", "Mo -1.42 0.82 0.00", "Mo -3.15 3.62 0.00", "S -1.54 2.63 1.56", "S -1.54 2.63 -1.56", "Mo 0.00 3.60 0.00", "S 1.54 2.63 1.56", "S 1.54 2.63 -1.56", "Mo 3.15 3.62 0.00", "Mo -1.56 -4.54 0.00", "Mo -3.12 -1.80 0.00", "S -1.51 -2.65 1.56", "S -1.51 -2.65 -1.56", "Mo 1.56 -4.54 0.00", "Mo 0.00 -1.64 0.00", "S 1.51 -2.65 1.56", "S 1.51 -2.65 -1.56", "Mo -4.72 0.92 0.00", "S -3.05 0.02 1.56", "S -3.05 0.02 -1.56"], "landing_from_above": ["Se 0.00 0.00 1.85", "Mo 3.15 -1.82 0.04", "Mo 1.55 0.89 0.11", "S 3.19 0.02 1.61", "S 3.07 0.00 -1.51", "Mo 4.75 0.92 0.00", "Mo -1.55 0.89 0.11", "Mo -3.17 3.65 0.00", "S -1.61 2.75 1.61", "S -1.54 2.66 -1.51", "Mo 0.00 3.63 0.04", "S 1.61 2.75 1.61", "S 1.54 2.66 -1.51", "Mo 3.17 3.65 0.00", "Mo -1.58 -4.57 0.00", "Mo -3.14 -1.82 0.04", "S -1.57 -2.77 1.61", "S -1.54 -2.66 -1.51", "Mo 1.58 -4.57 0.00", "Mo 0.00 -1.79 0.11", "S 1.57 -2.77 1.61", "S 1.54 -2.66 -1.51", "Mo -4.75 0.92 0.00", "S -3.19 0.02 1.61", "S -3.07 0.00 -1.51"], "top_of_the_path": ["Se 0.00 0.00 0.00", "Mo 3.15 -1.82 0.00", "Mo 1.99 1.15 0.00", "S 3.28 0.00 1.61", "S 3.28 0.00 -1.61", "Mo 4.86 0.89 0.00", "Mo -1.99 1.15 0.00", "Mo -3.20 3.76 0.00", "S -1.64 2.84 1.61", "S -1.64 2.84 -1.61", "Mo 0.00 3.64 0.00", "S 1.64 2.84 1.61", "S 1.64 2.84 -1.61", "Mo 3.20 3.76 0.00", "Mo -1.66 -4.65 0.00", "Mo -3.15 -1.82 0.00", "S -1.64 -2.84 1.61", "S -1.64 -2.84 -1.61", "Mo 1.66 -4.65 0.00", "Mo 0.00 -2.30 0.00", "S 1.64 -2.84 1.61", "S 1.64 -2.84 -1.61", "Mo -4.86 0.89 0.00", "S -3.28 0.00 1.61", "S -3.28 0.00 -1.61"]}, "run_times": ["r²SCAN+rVV10 relaxations of the perfect sheet's unit in VASP, at eight lattice constants (3 atoms): 1,317 s on 8 vCPUs (AMD EPYC).", "r²SCAN+rVV10 relaxation in VASP, with any trials of other spin states, 5 runs (79 to 80 atoms): 935 to 6,955 s each on 32 vCPUs (AMD EPYC, Intel Xeon).", "a search for resting places and paths, by the learned potential PET-MAD-S 1.6 (80 atoms): 721 s on 8 vCPUs (AMD EPYC).", "r²SCAN+rVV10 relaxation of one image across its path, in VASP, 7 runs (80 atoms): 3,319 to 9,573 s each on 16 vCPUs (AMD EPYC).", "r²SCAN+rVV10 search for a saddle in VASP, with the guest's vibrations and any trials of other spin states there (80 atoms): 7,181 s on 32 vCPUs (AMD EPYC).", "single points in VASP, with any trials of other spin states, by r²SCAN+rVV10, rev-vdW-DF2, RPBE+D3(0), 3 runs (79 to 80 atoms): 5,588 to 20,182 s each on 16 vCPUs (AMD EPYC, Intel Xeon).", "single points in VASP, with any trials of other spin states, by r²SCAN+rVV10, HSE06+D3(BJ), 3 runs (79 to 80 atoms): 3,891 to 20,269 s each on 32 vCPUs (AMD EPYC, Intel Xeon).", "single points in VASP, with any trials of other spin states, by r²SCAN+rVV10 (79 atoms): 11,891 s on 16 vCPUs (Intel Xeon).", "the guest's vibrations by finite differences, in r²SCAN+rVV10, in VASP (80 atoms): 1,592 s on 16 vCPUs (AMD EPYC).", "single points in VASP, with any trials of other spin states, by r²SCAN+rVV10, rev-vdW-DF2, RPBE+D3(0) (1 atoms): 779 s on 8 vCPUs (AMD EPYC).", "single points in VASP, with any trials of other spin states, by r²SCAN+rVV10, HSE06+D3(BJ) (1 atoms): 484 s on 8 vCPUs (Intel Xeon).", "single points in VASP, with any trials of other spin states, by r²SCAN+rVV10 (1 atoms): 141 s on 8 vCPUs (AMD EPYC)."]}